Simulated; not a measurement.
{"formula": "K3GdNb2O8", "space_group": "P-3m1", "property": "Mössbauer parameters", "of": {"nucleus": "155Gd"}, "method": {"name": "r²SCAN", "program": "dft", "known_error": "In our tests its isomer shifts missed 17 measured ones by 0.02 mm/s on average, of a range of 0.7."}, "notes": ["The parameters are for atoms at rest. Velocities are for the γ ray of 86.5 keV. The coupling is eQVzz, for the ground level's tabulated quadrupole moment Q of +1270 mb (Stone, IAEA, INDC(NDS)-0833, 2021).", "The isomer shift is against a source in SmPd₃, from the density at the nucleus by a straight line that is fitted to the measured shifts of 17 sites. Thirteen of those sites are in closely related silicides, and none is in an oxide. In our tests on three metals, Vzz was 0.4 to 1.6 times the measured one.", "Spin–orbit coupling is left out, which can move the gradients at and beside Gd. In our tests it moved some heavy elements' by next to nothing, and Bi's in Bi₂Se₃ by over half.", "The gradients are those of the magnetic state, whose order, uneven filling of the orbitals or slight distortion can give a site a gradient or an asymmetry that the structure's symmetry forbids.", "The remaining notes are on the crystal's structure and ground state.", "In a wide-gap oxide of Ti, V, Nb, Ta, Mo or W, the gap in r²SCAN is typically 0 to 15% below the measured edge of absorption, by our tests.", "r²SCAN can choose the wrong magnetic order, or give one to a crystal that really has none."], "caution": "The crystal's structure or ground state is in some doubt; see the notes after the results.", "structure": {"cell": {"a": 6.142, "c": 7.634}, "sites": [["K", "1a", 0, 0, 0], ["K", "2d", "1/3", "2/3", 0.3359], ["Gd", "1b", 0, 0, 0.5], ["Nb", "2d", "1/3", "2/3", 0.7761], ["O", "2d", "1/3", "2/3", 0.0108], ["O", "6i", 0.1708, 0.8292, 0.6828]], "relaxed_in": "r²SCAN", "starting_structure": "a calculated one, made by putting other elements into a structure from the Materials Project or the Crystallography Open Database and relaxing it with the learned potential PET-OMat"}, "values": {"sites": {"Gd": {"isomer_shift_mm_per_s": 0.5, "quadrupole_coupling_mm_per_s": -4.11, "Vzz_1e21_V_per_m2": -9.35, "asymmetry": 0, "Vzz_axis": "along c"}}}, "ground_state": {"method": "r²SCAN", "program": "dft", "energy_above_hull_meV_per_atom": 31, "magnetic_order": "ferromagnetic", "kind_of_order_is_decided_in_this_method": false}, "notes_on_the_results": {"notes": ["No hyperfine field is given, since in our tests at Eu and Gd its contact part was 3 to 8 times the whole measured field.", "The remaining notes are on the crystal's structure and ground state.", "The magnetic order is undecided, since the lowest states are too close to rank with confidence.", "The gap depends on the order: in r²SCAN and on the same k-points, another state, with opposed spins and no net moment, has a gap that is 0.09 eV wider."]}, "run_times": {"this_property": ["r²SCAN single point with electric field gradients (14 atoms, 144 k-points, spin-polarised): 83 s on 4 vCPUs (Intel Xeon)."]}}